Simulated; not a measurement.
{"formula": "CaCr2O4", "space_group": "Cmcm", "property": "magnetic ordering temperature, exchange couplings and magnons", "method": {"name": "r²SCAN linear response, with a classical Monte Carlo", "program": "The DFT code and UppASD 6.0.2"}, "notes": ["These values belong to the calculated collinear order, which may well not be the real one, and another order would have others.", "The spins are turned slightly, with all the electrons free to relax, and the energy is mapped on E = −Σ J e·e over pairs of unit vectors, so a positive J favours parallel spins.", "The response leaves out the U with which the crystal was relaxed.", "The model leaves out anisotropy, which can hold a collinear order against a small gain.", "The Curie–Weiss temperature is much rougher than an ordering temperature, and can have the wrong sign where couplings compete.", "A coupling's neighbours are the number of such pairs that an atom of its first site has, on average.", "With the same couplings, quantum spins S would have mean-field and Curie–Weiss temperatures (S + 1)/S times as large as these classical ones.", "The remaining notes are on the crystal's structure and ground state.", "In our tests on oxides, the gap in r²SCAN with a U missed measured ones by 0.5 eV on average, and was about as often too wide as too narrow.", "r²SCAN+U can choose the wrong magnetic order, or give one to a crystal that really has none."], "caution": "Some of these results are doubtful; see the notes after them.", "values": {"neel_temperature_K": null, "mean_field_temperature_K": null, "curie_weiss_temperature_K": -212, "model_keeps_the_order": false, "magnon_bandwidth_meV": null, "mean_spins_with_what_they_induce_μB": {"Cr": 2.95}, "chief_couplings": [{"pair": "Cr–Cr", "distance_Å": 2.93, "neighbours": 1, "spins": "opposed", "J_meV": -21.8}, {"pair": "Cr–Cr", "distance_Å": 3.0, "neighbours": 2, "spins": "parallel", "J_meV": -7.4}, {"pair": "Cr–Cr", "distance_Å": 3.03, "neighbours": 2, "spins": "parallel", "J_meV": 3.5}, {"pair": "Cr–Cr", "distance_Å": 3.61, "neighbours": 1, "spins": "opposed", "J_meV": -14.6}, {"pair": "Cr–Cr", "distance_Å": 4.19, "neighbours": 2, "spins": "opposed", "J_meV": -6.2}, {"pair": "Cr–Cr", "distance_Å": 5.06, "neighbours": 4, "spins": "opposed", "J_meV": 0.19}]}, "measured": ["Measured on CaCr2O4 (Pmmn): Curie-Weiss temperature -564 K (from a Curie–Weiss fit, on a single crystal)."], "structure": {"cell": {"a": 3, "b": 9.673, "c": 9.951}, "sites": [["Ca", "4c", 0, 0.1125, 0.25], ["Cr", "8f", 0, 0.3662, 0.0684], ["O", "4a", 0, 0, 0], ["O", "4c", 0, 0.4402, 0.25], ["O", "8f", 0, 0.264, 0.6061]], "relaxed_in": "r²SCAN+U (U = 1 eV on Cr)", "starting_structure": "a calculated one from the Alexandria database"}, "ground_state": {"method": "r²SCAN+U", "program": "dft", "energy_above_hull_meV_per_atom": 53, "magnetic_order": "antiferromagnetic"}, "notes_on_the_results": {"notes": ["In this calculation it is an insulator.", "All of one atom's couplings add up to: Cr +38.2 meV. In such a sum each counts as positive where it favours this order. The model fades them out between 7 and 14 Å, and each sum is of the faded ones, though the chief couplings are given whole. In the model, parallel spins lie 46 meV per spin above this order, with the structure held.", "Cooled in UppASD, the model ends in a spiral or canted state, 2.0 meV per spin below this order. That gain is 9.7% of the cooled state's energy. In that state the Cr–Cr pairs at 3.00 Å that are parallel in this order have a mean cosine of −0.10, and the Cr–Cr pairs at 4.19 Å that are opposed in this order have a mean cosine of +0.10.", "In a classical Monte Carlo (UppASD) the cooled state orders at 69 K, against 164 K in mean field. Since that state isn't the collinear order that was calculated, neither of its temperatures is given as a value. Couplings from small turns may not hold so far from the calculated order, so they suggest only that turning some spins would lower it.", "The response is on a k-mesh of 90 points, with a smearing of 0.05 eV.", "For Cr, Mn, Fe and Ni, r²SCAN's couplings are usually too strong (judging by Alaei et al., arXiv:2504.15764). Classical spins order too low, which partly hides that in the temperature.", "The remaining notes are on the crystal's structure and ground state.", "The crystal lies 53 meV per atom above another structure of this formula, a measured one (COD 2002210) in space group Pnma."]}, "run_times": {"this_property": ["r²SCAN single point (28 atoms, 48 k-points, spin-polarised, light settings): 28 s on 4 vCPUs (Intel Xeon).", "r²SCAN single point with exchange couplings (28 atoms, 90 k-points, spin-polarised): 6.7 min on 16 vCPUs (Intel Xeon).", "UppASD, classical Heisenberg Monte Carlo temperature scan with the model's ground state (8 spins and 1,280 couplings per cell, supercells of some thousands of spins): 3.9 min on 2 vCPUs (AMD EPYC).", "Together these used 1.9 vCPU-hours."]}}